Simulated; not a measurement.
{"formula": "CH2N5Rb", "space_group": "Pnma", "property": "spin–orbit splittings at the band edges", "method": {"name": "r²SCAN with spin–orbit coupling", "program": "dft", "known_error": "In our tests on 11 semiconductors with no atom heavier than tellurium, r²SCAN's split-off energies were typically 5% under the measured ones (in Carrier and Wei, arXiv:cond-mat/0403409), while its gaps are usually too narrow, and its spin splittings have had only one test against measurement (Sakano et al., arXiv:1205.3005)."}, "notes": ["The bands, and so the gap, were made self-consistent with spin–orbit coupling, with no atom moved.", "The crystal has an inversion, which with time reversal keeps every level twofold, so no band's spins are split.", "Coordinates of k are in the reciprocal axes of the conventional cell.", "The remaining notes are on the crystal's structure and ground state.", "The gap in r²SCAN+rVV10 is typically 20 to 30% too narrow, by our tests."], "structure": {"cell": {"a": 7.227, "b": 6.769, "c": 8.946}, "sites": [["Rb", "4c", 0.0171, 0.25, 0.2005], ["C", "4c", 0.2178, 0.25, 0.7397], ["N", "4c", 0.2353, 0.25, 0.8923], ["N", "8d", 0.1842, 0.1539, 0.5155], ["N", "8d", 0.2051, 0.0859, 0.6563], ["H", "8d", 0.205, 0.6239, 0.4311]], "relaxed_in": "r²SCAN+rVV10", "starting_structure": "a calculated one from the Materials Project"}, "values": {"r²SCAN_gap_without_the_coupling_eV": 4.49, "r²SCAN_gap_with_the_coupling_eV": 4.49, "valence_top_at": "Γ", "conduction_bottom_at": "near k = (0, 0.4, 0.37)", "valence_spin_splitting_meV": 0, "valence_spin_splitting_coefficient_α_eV_Å": 0, "conduction_spin_splitting_meV": 0, "conduction_spin_splitting_coefficient_α_eV_Å": 0}, "ground_state": {"method": "r²SCAN+rVV10", "program": "dft", "energy_above_hull_meV_per_atom": 85, "magnetic_order": "none"}, "notes_on_the_results": {"notes": ["Without the coupling, neither edge is a threefold level that lies clear of the other bands, so no split-off energy is given."]}, "run_times": {"this_property": ["r²SCAN single point (36 atoms, 24 k-points): 22 s on 4 vCPUs (Intel Xeon).", "r²SCAN single point (36 atoms, 96 k-points): 8 s on 16 vCPUs (Intel Xeon).", "r²SCAN single point with band energies, 3 runs (36 atoms, 24 k-points): from 4 s (bands at 13 k-points) to 15 s (bands at 25 k-points) on 16 vCPUs, summing to 33 s.", "r²SCAN+SOC single point with band energies (36 atoms, 24 k-points, with a search for the band edges over many further k-points): 33 s on 16 vCPUs (Intel Xeon).", "Together these used 21 vCPU-minutes."]}}